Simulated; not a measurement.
{"formula": "K3Pu(PO4)2", "space_group": "P2_1/m", "property": "magnetic ground state among collinear orders", "method": {"name": "r²SCAN", "program": "dft", "known_error": "On compounds of Ce, Yb and the actinides in our tests, it told rightly whether a magnet has a net moment or is an antiferromagnet in 29 of 41, and gave moments to 30 of 43 that have no magnetic order."}, "notes": ["The moments are spins alone, and a site's is that within a sphere whose radius is about 0.4 of its atom's shortest bond.", "The values with spin–orbit coupling rest on a further run, with no atom moved and the spins started along c. All the others leave it out. A small change in an actinide's spin doesn't show that the coupling matters little.", "A partly filled 5f shell has several states in r²SCAN, and a calculation can end in one that is up to 0.1 eV per atom above the lowest, with another gap and another ranking of the magnetic orders.", "The moments on plutonium are the spins alone, without the orbital moment, which opposes the spin and is usually as large or larger. The real moments on plutonium, and their order, may be quite different, or they may vanish. With five 5f electrons plutonium's real moment is about 1 μB at most, and with six it is zero, so a larger spin here doesn't mean a larger real moment.", "r²SCAN puts the filled 5f levels of plutonium too high and the empty ones too low, so the real gap may be much wider than r²SCAN's, as it was by 1.5 to 2 eV in our tests of three dioxides.", "With spin–orbit coupling a gap in r²SCAN is usually too narrow, so it needn't be nearer the real one than the gap without."], "caution": "Some of these results are doubtful; see the notes after them.", "structure": {"cell": {"a": 7.442, "b": 5.632, "c": 9.588, "beta": 90.76}, "sites": [["K", "2e", 0.0098, 0.25, 0.1907], ["K", "2e", 0.3005, 0.25, 0.9158], ["K", "2e", 0.8618, 0.25, 0.5927], ["Pu", "2e", 0.5105, 0.25, 0.2901], ["P", "2e", 0.3048, 0.25, 0.5722], ["P", "2e", 0.7384, 0.25, 0.9132], ["O", "2e", 0.2167, 0.25, 0.4252], ["O", "2e", 0.5098, 0.25, 0.5533], ["O", "2e", 0.6807, 0.25, 0.068], ["O", "2e", 0.9421, 0.25, 0.8998], ["O", "4f", 0.2466, 0.0262, 0.6537], ["O", "4f", 0.3413, 0.526, 0.1585]], "relaxed_in": "r²SCAN", "starting_structure": "a guess, made by putting other elements into another crystal's structure, and relaxing or resizing it with learned potentials"}, "values": {"magnetic_order": "ferromagnetic", "kind_of_order_is_decided_in_this_method": false, "net_moment_μB_per_formula_unit": 5.0, "magnetisation_T": 0.29, "site_moments_μB": {"Pu": 4.45}, "with_spin_orbit": {"sizes_of_spin_moments_μB": {"Pu": 4.3}, "net_spin_moment_μB_per_formula_unit": 4.86}, "without_it_on_the_same_k_points": {"sizes_of_spin_moments_μB": {"Pu": 4.45}, "net_spin_moment_μB_per_formula_unit": 5.0}, "list_of_orders": [{"order": "parallel spins", "energy_meV_per_magnetic_atom": 0}, {"order": "spins opposed in none of the Pu–Pu pairs at 4.92 Å, none at 6.24 Å and all at 7.44 Å", "energy_meV_per_magnetic_atom": 0.0}, {"order": "spins opposed in half of the Pu–Pu pairs at 4.92 Å, half at 6.24 Å and none at 7.44 Å", "energy_meV_per_magnetic_atom": 0.4}, {"order": "spins opposed in none of the Pu–Pu pairs at 4.92 Å, all at 6.24 Å and none at 7.44 Å", "energy_meV_per_magnetic_atom": 0.4}, {"order": "spins opposed in all of the Pu–Pu pairs at 4.92 Å, none at 6.24 Å and none at 7.44 Å", "energy_meV_per_magnetic_atom": 0.6}]}, "ground_state": {"method": "r²SCAN", "program": "dft", "energy_above_hull_meV_per_atom": 0}, "notes_on_the_results": {"notes": ["By their coarse meshes of k-points, the list's energies can be several meV off.", "The lowest orders that were compared lie within 1 meV per magnetic atom of each other, so in this method the crystal would order only below about 10 K, if at all, unless other pairs of spins couple more strongly.", "The magnetic order is undecided, since the lowest states are too close to rank with confidence. One of them has opposed spins and no net moment, and the values are for another.", "This is the lowest state found from ten collinear starts. The list's distances and energies, per Pu, are from rougher runs with fewer k-points, on the structure relaxed from parallel spins. With the full k-points, and relaxed only where that promised a gain, the best other state lies within 0.1 meV per Pu of it. In the rougher runs, an opposed order at +0.4 meV per Pu has a gap in r²SCAN that is 0.06 eV wider than parallel spins'. The list leaves out further states, from +0.5 up."]}}